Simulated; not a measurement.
{"formula": "C6H16Cu2N2O12", "space_group": "P-1", "property": "relaxed structure and formation energy", "method": {"name": "r²SCAN+rVV10", "program": "dft", "known_error": "On molecular and organic crystals with hydrogen in our tests, none with a Hubbard U, it put 14 formation energies 0.1 eV per atom below their measured enthalpies, and made volumes 5% too small, on average. Its competing phases and elements may have used any of our builds. Put on one zero, their energies agreed within 0.13 meV per atom in nine of ten, but about one magnetic run in fifty ended in another state."}, "notes": ["The hull is built from a list of measured and predicted phases of these elements, in the same method. Most of those were relaxed by a learned potential and then loosely by DFT, which in a few left the potential's cell as it was.", "In our tests the cohesive energies of 22 transition metals missed by 0.4 eV per atom on average, and a compound carries its elements' errors in proportion.", "The formation energy leaves out zero-point energy, which matters with so much hydrogen.", "The cohesive energy is relative to free atoms, and not to free molecules.", "An organic compound can lie far above the hull and still keep, since its bonds change only over high barriers.", "The groups are judged by their atoms' distances, and leave out bonds to metals.", "A label such as H1 counts that element's sites, in the structure's order.", "The formation energy is relative to N₂ molecules, H₂ molecules, fcc Cu, graphite and O₂ molecules.", "Our list of phases has no other structure of this formula, so none was compared.", "r²SCAN binds monovalent Cu in oxides too weakly against divalent Cu and the metal, by about 0.1 eV for each Cu atom in our test against measurement. So it makes Cu₂O unstable against CuO and Cu, though the real one is stable.", "Without a U, the gap in r²SCAN+rVV10 of a compound with moments on an open d shell can be several times too narrow.", "r²SCAN+rVV10 can choose the wrong magnetic order, or give one to a crystal that really has none."], "caution": "Some of these results are doubtful; see the notes after them.", "values": {"formation_energy_eV_per_atom": -0.816, "energy_above_hull_meV_per_atom": 108, "cohesive_energy_eV_per_atom": 4.39, "band_gap_eV": 1.98, "gap_is_direct": false, "least_direct_gap_eV": 1.99, "density_g_per_cm3": 2.19, "volume_Å3_per_atom": 8.68, "magnetic_order": "antiferromagnetic", "kind_of_order_is_decided_in_this_method": true, "net_moment_μB_per_formula_unit": 0.0, "covalent_groups_of_non_metals_per_formula_unit": {"C6H4N2O6": 1, "H2O": 6}, "dimensions_of_bonding": 0, "is_polar": false, "nearest_neighbours_Å": {"H–O": 0.98, "H–C": 1.1, "C–O": 1.24, "N–C": 1.29, "N–Cu": 1.9}, "neighbours": {"N": "2 C at 1.29 and 1.44 Å (127° apart) and 1 Cu at 1.90 Å", "H1 and H2": "1 C at 1.10 Å", "H3, H5, H7 and H8": "1 O at 0.98 to 0.99 Å, facing 1 O at 1.65 to 1.72 Å (O–H···O 165 to 176°)", "H4 and H6": "1 O at 0.98 Å, facing 1 O at 1.78 to 1.82 Å (O–H···O 160 to 163°)", "Cu": "1 N at 1.90 Å and 4 O (3 at 1.92 to 2.02 and 1 at 2.27 Å) [CuNO₄ square pyramid]", "C1": "1 O at 1.28 Å, 1 N at 1.29 Å (O–C–N 129°) and 1 C at 1.51 Å", "C2": "2 H at 1.10 Å (107° apart), 1 N at 1.44 Å and 1 C at 1.52 Å (N–C–C 108°)", "C3": "2 O at 1.24 and 1.28 Å (123° apart) and 1 C at 1.52 Å", "O1 and O3": "1 C at 1.28 Å and 1 Cu at 2.00 to 2.02 Å (C–O–Cu 109 to 115°)", "O2": "1 C at 1.24 Å", "O4": "2 H at 0.99 Å (108° apart) and 1 Cu at 1.92 Å", "O5": "2 H at 0.98 Å (109° apart)", "O6": "2 H at 0.98 and 0.99 Å (109° apart) and 1 Cu at 2.27 Å"}, "lowest_mixture_of_other_formulas": [{"formula": "NH4HCO3", "space_group": "Pccn", "share_of_atoms": 0.526, "formation_energy_eV_per_atom": -0.965, "structure_is_from": "the Materials Project"}, {"formula": "H2O", "space_group": "R-3", "share_of_atoms": 0.237, "formation_energy_eV_per_atom": -1.067, "structure_is_from": "the Materials Project"}, {"formula": "CO2", "space_group": "Pa-3", "share_of_atoms": 0.118, "formation_energy_eV_per_atom": -1.384, "structure_is_from": "the Materials Project"}, {"formula": "C", "share_of_atoms": 0.066}, {"formula": "Cu", "share_of_atoms": 0.053}], "energy_above_that_mixture_meV_per_atom": 108}, "measured": ["Measured at an unlisted temperature: a = 6.870 Å, b = 7.283 Å, c = 7.929 Å, α = 73.69°, β = 87.80° and γ = 67.34° (Acta Crystallographica C, 2005; COD 2014956). The relaxed volume is 5.8% smaller. In the measured cell, the relaxed fractional coordinates put every atom but H within 0.17 Å of its measured place, and every H within 0.39 Å. A measured place of H is often rough, above all where it was found with X-rays, which hardly see H and put it too near the atom that it is bonded to.", "Measured: volume 9.22 Å³/atom (293 K, diffraction)."], "structure": {"cell": {"a": 6.68, "b": 7.195, "c": 7.797, "alpha": 74.03, "beta": 89.75, "gamma": 67.2}, "sites": [["N", "2i", 0.0608, 0.3856, 0.328], ["H", "2i", 0.1057, 0.7483, 0.7975], ["H", "2i", 0.1398, 0.0688, 0.3381], ["H", "2i", 0.2968, 0.8707, 0.0783], ["H", "2i", 0.322, 0.1081, 0.7881], ["H", "2i", 0.3364, 0.7052, 0.5383], ["H", "2i", 0.4336, 0.1564, 0.6096], ["H", "2i", 0.412, 0.845, 0.6301], ["H", "2i", 0.5111, 0.674, 0.0662], ["Cu", "2i", 0.2353, 0.5363, 0.2348], ["C", "2i", 0.0224, 0.5835, 0.5272], ["C", "2i", 0.0596, 0.2297, 0.2465], ["C", "2i", 0.1834, 0.2476, 0.083], ["O", "2i", 0.1333, 0.6734, 0.4306], ["O", "2i", 0.1945, 0.1334, 0.9859], ["O", "2i", 0.268, 0.3845, 0.0506], ["O", "2i", 0.3814, 0.7173, 0.1308], ["O", "2i", 0.3905, 0.0525, 0.6919], ["O", "2i", 0.4633, 0.72, 0.5853]], "relaxed_in": "r²SCAN+rVV10", "before_relaxation": {"source": "a measured one from the Crystallography Open Database", "space_group": "P-1", "cell": {"a": 6.87, "b": 7.283, "c": 7.929, "alpha": 73.69, "beta": 87.8, "gamma": 67.34}, "sites": [["N", "2i", 0.0643, 0.3828, 0.3331], ["H", "2i", 0.0889, 0.7385, 0.7843], ["H", "2i", 0.1175, 0.0932, 0.3308], ["H", "2i", 0.2987, 0.8538, 0.0747], ["H", "2i", 0.3289, 0.102, 0.7812], ["H", "2i", 0.3687, 0.6806, 0.557], ["H", "2i", 0.3721, 0.1767, 0.6101], ["H", "2i", 0.3902, 0.8276, 0.6231], ["H", "2i", 0.4862, 0.6955, 0.0661], ["Cu", "2i", 0.2378, 0.5307, 0.2367], ["C", "2i", 0.0244, 0.5818, 0.5266], ["C", "2i", 0.0565, 0.2321, 0.2499], ["C", "2i", 0.1828, 0.2479, 0.0875], ["O", "2i", 0.1419, 0.6631, 0.4329], ["O", "2i", 0.1915, 0.1363, 0.9928], ["O", "2i", 0.27, 0.379, 0.0561], ["O", "2i", 0.3686, 0.7155, 0.1139], ["O", "2i", 0.387, 0.0693, 0.6909], ["O", "2i", 0.4593, 0.7172, 0.5936]]}}, "notes_on_the_results": {"notes": ["DFT reaches this structure both by itself and after a learned potential has taken the relaxation's first steps. No distortion of lower symmetry was looked for, except any that an order of spins or orbitals brings, so the crystal may be unstable against one.", "Some of its opposed spins lie within one molecule or ion, so they may only be paired there, with no long-range order.", "Its volume ends 6% smaller than in the measured structure from which it began. The calculation leaves out thermal and zero-point expansion.", "The strongest bonds, judged by their lengths, form separate Cu₂C₆O₁₀N₂H₁₂ and H₂O groups, and the shortest contact between those is H–O at 1.65 Å. Between atoms other than H it is O–O at 2.62 Å.", "The relaxed crystal is itself among the listed phases, and the Materials Project or the COD lists a sample in its space group.", "The band gap is indirect, from the zone-boundary point k = (0, 0.5, 0) to the zone-boundary point k = (0, 0.5, 0.5). The least direct gap lies at a point near k = (0.17, 0.39, −0.21). Here k is in the reciprocal axes of the conventional cell."]}, "run_times": {"relaxation_and_ground_state": ["The learned potential PET-MAD, first guess at the structure, which DFT may not use (38 atoms): 29 s on 4 vCPUs (AMD EPYC).", "r²SCAN+rVV10 single point, 23 runs: from 6 s (38 atoms, 3×3×3 k-mesh, light settings) to 14 s (38 atoms, 3×3×3 k-mesh, spin-polarised, light settings) on 16 vCPUs (AMD EPYC), summing to 4.0 min.", "r²SCAN+rVV10 relaxation, 6 runs (38 atoms, spin-polarised): from 13 s (36 k-points, 2 steps) to 60 s (36 k-points, 12 steps) on 16 vCPUs (AMD EPYC), summing to 3.8 min.", "r²SCAN+rVV10 single point with band energies, 2 runs (38 atoms, 120 k-points, spin-polarised): 80 s (bands at 89 k-points) and 94 s (bands at 126 k-points) on 16 vCPUs (AMD EPYC).", "Together these used 2.9 vCPU-hours."]}}